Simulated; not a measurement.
{"subject": "Segregation of Cu in place of Ni to the coincidence interface of NiAl(110) with bcc Ta(110)", "series": ["Guests in place of Ni at the coincidence interface of NiAl(110) with bcc Ta(110), in which the guest changes", "Cu in place of Ni at the interfaces of NiAl (CsCl type), in which the other material or the faces that meet changes"], "method": "Plane-wave PAW r²SCAN, at a cutoff of 480 eV, with no spin–orbit coupling, zero-point energy or entropy. The periodic cell has 132 sites and one guest for every 0.70 nm² of the interface, 8.6 Å from its images. Its size is fixed, and its second interface, whose atoms are held, is 16.5 Å away across the NiAl. The learned potential PET-MAD proposed forms at the interface from 29 starts. r²SCAN relaxed 4 of those forms, mostly the likeliest to be lowest. The perfect crystal, in a cell of 128 sites, was searched likewise. Throughout, the perfect crystal included, the guest replaces one Ni atom. It may prefer another sort of site, which isn't compared here. The interface has more symmetry than the whole cell, so some of the forms that were relaxed may be near copies. Only the lowest of any that match is listed. A guest beside a vacancy wasn't tried, and a large one may lie lower there. Nor was it tried on the sites of the Ta or inside that, where it may lie lower. Relaxations ran to 0.015 eV/Å, looser than the program's default, on 6 k-points with a Gaussian smearing of 0.25 eV. Each energy is a single point on 34 k-points, at a smearing of 0.15 eV, with a search for lower electronic states, extrapolated to no smearing. In those the program solves a few k-points and interpolates to the rest, which isn't its default, and the search's trials take a coarser mesh. The other cells' meshes are about as dense. The other methods are such single points on r²SCAN's lowest structures, scaled to their own volume of NiAl: PBEsol (360 eV, lengths × 0.9993) and RPBE (360 eV, lengths × 1.0186). Neighbours are an element's atoms up to 1.25 times as far as its nearest. A segregation energy is a form's energy less that of the guest's lowest form in the perfect crystal, so a negative one means that the interface binds it. Whether the guest would dissolve or precipitate isn't tested.", "known_errors": "In our tests on 6 cases at interfaces, twice the area moved the lowest segregation energy by 0.04 eV on average (8% of the mean size, and at most 0.11 eV), and the change in the work of separation by 0.07 eV on average (8% of the mean size, and at most 0.18 eV). Harder searches on other potentials found a form over 0.05 eV lower, in the bulk or at the interface, in none of 20 random cases, and on the faces in 4 of 20. None of those tests had a compound wire or SiO2. ", "lab_check": "Too few measurements could be compared to pass or fail our segregation energies at interfaces. Against the only one, a loosely measured enthalpy at Al's interface with Al₂O₃, r²SCAN bound the guest too weakly, by 57% of the measured size.", "clean_interface": {"method": "r²SCAN", "surface_cells_of_wire_and_partner": [2, 3], "angle_between_their_shortest_lattice_vectors_deg": 0.0, "wire_strain_percent": 0, "partner_principal_strains_percent": [0.1, 0.1], "wire_thickness_A": 16.5, "partner_thickness_A": 9.3, "wire_atoms_in_a_full_layer": 12, "wire_atoms_added_at_the_interface": 12, "wires_outer_layers": [{"atoms": 12, "spacing_from_the_partners_first_layer_A": 2.31}], "pairs_across_the_interface": {"Al-Ta": {"shortest_A": 2.77, "within_3.49_A": {"pairs_per_nm2": 25.9, "mean_A": 2.9}}, "Ni-Ta": {"shortest_A": 2.67, "within_3.53_A": {"pairs_per_nm2": 25.9, "mean_A": 2.96}}}, "work_of_separation_J_m2": 3.84, "parted_face": "The faces keep the interface's own arrangement or number of atoms, so they aren't both perfect.", "work_of_adhesion_against_a_perfect_face_J_m2": 3.85, "work_of_parting_one_layer_within_the_wire_J_m2": 3.53, "found_by": "learned potentials' searches over translations and the number of the wire's formula units, with the lowest forms relaxed in r²SCAN. The orientation and termination were chosen, and the interface was kept sharp."}, "in_the_perfect_crystal": [{"form": "in place of Ni", "r²SCAN": {"site_without_the_guest": {"neighbours": "8 Al at a mean 2.48 Å and 6 Ni at a mean 2.86 Å", "Voronoi_volume_A3": 11.7}, "guest_to_neighbours_A": {"Al": [2.51, 2.51, 2.51, 2.51, 2.51, 2.51, 2.51, 2.51], "Ni": [2.87, 2.87, 2.87, 2.87, 2.87, 2.87]}, "guest_Voronoi_volume_A3": 12.1, "largest_move_of_the_host_A": 0.03, "guest_Bader_charge_e": -1.46}}], "at_the_interface": [{"form": "in place of Ni, 1.1 Å from the plane", "r²SCAN": {"site_without_the_guest": {"neighbours": "6 Al at a mean 2.47 Å, 2 Ta at a mean 2.67 Å and 4 Ni at a mean 2.88 Å", "Voronoi_volume_A3": 12.7}, "guest_to_neighbours_A": {"Al": [2.45, 2.46, 2.5, 2.5, 2.51, 2.51], "Ta": [2.7, 2.71], "Ni": [2.87, 2.87, 2.88, 2.88]}, "guest_Voronoi_volume_A3": 13.0, "largest_move_of_the_host_A": 0.04, "guest_Bader_charge_e": -1.45, "segregation_energy_eV": -0.08}}, {"form": "in place of Ni, 1.1 Å from the plane (the roomiest site)", "r²SCAN": {"site_without_the_guest": {"neighbours": "6 Al at a mean 2.51 Å, 2 Ta at a mean 2.70 Å and 4 Ni at a mean 2.87 Å", "Voronoi_volume_A3": 13.4}, "guest_to_neighbours_A": {"Al": [2.52, 2.52, 2.54, 2.54, 2.54, 2.55], "Ta": [2.73, 2.73], "Ni": [2.85, 2.86, 2.86, 2.87]}, "guest_Voronoi_volume_A3": 13.7, "largest_move_of_the_host_A": 0.05, "guest_Bader_charge_e": -1.29, "segregation_energy_eV": -0.02}}, {"form": "in place of Ni, 3.2 Å from the plane (the tightest site)", "r²SCAN": {"site_without_the_guest": {"neighbours": "8 Al at a mean 2.48 Å and 6 Ni at a mean 2.87 Å", "Voronoi_volume_A3": 11.7}, "guest_to_neighbours_A": {"Al": [2.49, 2.49, 2.5, 2.51, 2.51, 2.51, 2.52, 2.53], "Ni": [2.84, 2.87, 2.87, 2.89, 2.89, 2.9]}, "guest_Voronoi_volume_A3": 12.1, "largest_move_of_the_host_A": 0.04, "guest_Bader_charge_e": -1.51, "segregation_energy_eV": 0.02}}], "lowest_form": {"segregation_energy_eV": {"r²SCAN": -0.08, "PBEsol": -0.08, "RPBE": -0.08}, "agreement": "The methods agree on the sign. In r²SCAN, PBEsol and RPBE the interface binds the guest. They span 0.00 eV, or 0% of the largest."}, "cohesion": {"method": "The cell is parted between its two materials by 13 Å of vacuum, with a dipole correction, and relaxed. The change in the work of separation is the guest's energy on the faces less that in its lowest form at the interface (Rice and Wang's measure), so a positive one strengthens it and a negative one embrittles it. This is ideal brittle parting, with no plasticity, and it matters only as far as the guest gathers there. r²SCAN relaxed 3 of the potential's forms on the faces. The two materials stay joined at the cell's second interface.", "lab_check": "This sort missed its lab check, of the sign of a guest's effect on adhesion. With the guest in the lowest form that counted on either face, r²SCAN (in some cases r²SCAN+rVV10) had the right sign in 12 of 13 cases where it lowers a measured adhesion, and in 6 of 11 where it raises one (3 of 11 before we found values on oxides' faces unsound, and stopped counting them). With the guest kept on the wire's face those were 9 of 13 and 9 of 11. Most of the measurements are loose, and a bare face can be far more reactive than a real one.", "doubts": ["Some of these results are doubtful; see the notes after them."], "with_the_guest_on_the_face_of_the_wire": {"form": "in place of Ni, in the outermost plane of the face of NiAl", "r²SCAN": {"site_without_the_guest": {"neighbours": "6 Al at a mean 2.46 Å and 4 Ni at a mean 2.83 Å"}, "guest_to_neighbours_A": {"Al": [2.51, 2.51, 2.52, 2.52, 2.53, 2.53], "Ni": [2.85, 2.85, 2.91, 2.91]}, "largest_move_of_the_host_A": 0.06, "guest_Bader_charge_e": -1.17, "change_in_work_function_eV": -0.01, "segregation_energy_eV": -0.37}, "change_in_work_of_separation_eV_per_guest": {"r²SCAN": -0.29, "PBEsol": -0.28, "RPBE": -0.28}, "at_this_coverage": {"r²SCAN": {"J_m2": -0.07, "percent_of_the_clean_work": -1.7}}, "agreement": "The methods agree on the sign. In r²SCAN, PBEsol and RPBE it lowers the work of separation of the interface. They span 0.01 eV, or 3% of the largest."}, "with_the_guest_on_the_face_of_the_other_material": {"form": "1.9 Å beyond the outermost plane of the face of Ta, with one Ni site left empty on the other face", "r²SCAN": {"site_without_the_guest": {"neighbours": "6 Al at a mean 2.46 Å and 4 Ni at a mean 2.83 Å"}, "guest_to_neighbours_A": {"Ta": [2.56, 2.56, 2.93, 2.93]}, "largest_move_of_the_host_A": 0.1, "guest_Bader_charge_e": -0.47, "change_in_work_function_eV": -0.3, "segregation_energy_eV": 0.41}, "change_in_work_of_separation_eV_per_guest": {"r²SCAN": 0.49, "PBEsol": 0.54, "RPBE": 0.26}, "at_this_coverage": {"r²SCAN": {"J_m2": 0.11, "percent_of_the_clean_work": 2.9}}, "agreement": "The methods agree on the sign. In r²SCAN, PBEsol and RPBE it raises the work of this parting, which isn't the easiest. They span 0.28 eV, or 52% of the largest."}, "notes_on_the_results": {"doubts": ["The clean NiAl parts more easily within itself, so this isn't where the joint would break, and its own atoms may also gain by staying on the other face."]}}, "structure": {"about": "The lowest form at the interface, relaxed in r²SCAN, in Å, from the guest outwards. The interface is normal to z.", "cell": [[8.591, 0.0, 0.0], [2.864, 8.099, 0.0], [1.908, 0.719, 25.813]], "atoms": "Cu 0.00 0.00 0.00; Al 1.42 -2.00 -0.01; Al -1.41 2.01 -0.01; Al -1.49 -2.01 -0.01; Al 1.49 2.01 -0.01; Al -1.45 0.00 -2.05; Al 1.45 0.00 -2.05; Ta 1.43 0.01 2.29; Ta -1.44 0.02 2.29; Ni -2.87 0.00 0.02; Ni 2.87 0.00 0.02; Ni -0.01 -2.05 -2.02; Ni 0.01 2.05 -2.02; Ta -0.14 -2.62 2.35; Ta 0.15 2.65 2.35; Ni 0.00 -4.04 0.05; Ni -0.01 4.04 0.05; Ni 0.00 -0.01 -4.05; Ni -2.86 2.05 -2.03; Ni 2.86 -2.05 -2.03; Ni 2.88 2.05 -2.02; Ni -2.88 -2.05 -2.02; Ta 2.72 -2.62 2.35; Ta -2.71 2.65 2.35; Ta -3.01 -2.62 2.35; Ta 3.02 2.64 2.35; Al -1.43 -4.05 -2.00; Al 1.43 -4.05 -2.01; Al -1.43 2.02 -4.05; Al -4.29 0.00 -2.03; Al 1.44 2.02 -4.05; Al 1.43 -2.03 -4.05; Al -1.43 -2.03 -4.05; Al -4.33 -1.99 -0.01; Al 4.33 2.00 -0.01; Ta 4.29 0.01 2.28; Ta 0.51 -1.32 4.68; Ta -0.53 1.35 4.69; Ni 2.86 -4.05 0.05; Ni -2.87 -0.01 -4.07; Ni 2.87 -0.01 -4.07; Ta -2.35 -1.32 4.68; Ta 2.34 1.35 4.69; Ni 0.00 -4.05 -4.04; Ta 3.38 -1.32 4.68; Ta -3.39 1.35 4.69; Al -4.30 -4.05 -2.01; Al 4.30 2.02 -4.05; Al -1.43 -0.01 -6.08; Al 1.43 -0.01 -6.08; Al -4.30 -2.03 -4.05; Ta -1.41 4.05 4.65; Ta 1.45 4.06 4.65; Ni -2.86 -4.06 -4.04; Ni 0.00 -2.04 -6.07; Ni 0.00 2.02 -6.08; Ni -2.86 -2.04 -6.07; Ni 2.86 2.02 -6.08; Ni 2.86 -2.04 -6.08; Ni -2.86 2.02 -6.08; Ta 1.40 -0.01 6.97; Ta -1.47 -0.01 6.97; Al 1.43 -4.06 -6.07; Al -1.43 -4.06 -6.07; Al -4.29 -0.01 -6.09; Ta -0.43 -2.68 6.96; Ta 0.46 2.71 7.01; Ta 4.31 4.06 4.65; Ta 2.43 -2.68 6.96; Ta -2.41 2.71 7.01; Ni -5.73 -4.06 -4.04; Ni 0.00 -0.01 -8.10; Ta -3.29 -2.68 6.96; Ta 4.26 -0.01 6.97; Ta 3.32 2.71 7.01; Al -4.29 -4.06 -6.07; Al 1.43 2.01 -8.10; Al -1.43 2.01 -8.11; Al -1.43 -2.04 -8.10; Al 1.43 -2.04 -8.10; Ni -2.86 -0.01 -8.11; Ni 2.86 -0.02 -8.11; Ni 0.00 -4.07 -8.09; Al 4.30 2.01 -8.11; Al -4.29 -2.04 -8.10; Ta -0.81 1.29 9.30; Ta 0.48 -1.35 9.37; Ni -2.86 -4.07 -8.09; Ta 2.06 1.29 9.30; Ta -2.39 -1.35 9.37; Ta 3.34 -1.35 9.37; Al -1.43 -0.02 -10.13; Al 1.43 -0.02 -10.13; Ta -1.11 4.12 9.30; Ta 1.75 4.12 9.30; Ni 0.00 -2.05 -10.12; Ni 0.00 2.00 -10.13; Ta 4.92 1.29 9.30; Ni -5.73 -4.07 -8.09; Ni -2.86 -2.05 -10.12; Ni 2.86 -2.05 -10.12; Ni 2.86 2.00 -10.13; Ni -2.86 2.00 -10.13; Al -4.29 -0.02 -10.13; Al 1.43 -4.07 -10.12; Al -1.43 -4.07 -10.12; Ta 4.62 4.12 9.30; Al 0.52 0.65 11.65; Al -4.30 -4.07 -10.12; Ni -0.96 -1.34 11.62; Ni 1.91 -1.34 11.62; Al -2.35 0.65 11.65; Ni -0.95 2.71 11.60; Ni 1.91 2.71 11.60; Al 0.44 -3.33 11.65; Al 3.38 0.65 11.65; Ni 0.01 -0.01 -12.15; Ni -3.82 -1.34 11.62; Al -2.43 -3.33 11.65; Al 1.43 -2.05 -12.15; Al -1.43 -2.05 -12.15; Al -1.43 2.00 -12.17; Al 1.43 2.00 -12.17; Ni -2.85 -0.01 -12.15; Ni 2.87 -0.01 -12.15; Al 3.30 -3.33 11.65; Ni -0.01 -4.10 -12.15; Ni 4.77 2.71 11.60; Al -4.30 -2.05 -12.15; Al -4.29 2.00 -12.17; Ni -2.87 -4.10 -12.15; Ni -5.74 -4.10 -12.15"}, "run_times": ["relaxations with the learned potential PET-MAD, which propose the guest's sites, 3 runs (128 to 132 atoms): 53 to 98 s each on 16 vCPUs (AMD EPYC, Intel Xeon).", "r²SCAN relaxation, 13 runs (128 to 132 atoms): 86 to 1,176 s each on 8 vCPUs (AMD EPYC, AMD EPYC 9755, Intel Xeon).", "r²SCAN single point, with a search for lower electronic states, in the DFT code, 3 runs (128 to 132 atoms): 30 to 75 s each on one H200.", "PBEsol stresses of the perfect crystal, for its lattice, in the DFT code (2 atoms): 5 s on 16 vCPUs (AMD EPYC).", "PBEsol single point, with a search for lower electronic states, in the DFT code, 3 runs (128 to 132 atoms): 21 to 26 s each on one H200.", "PBEsol single point, with a search for lower electronic states, in the DFT code (128 atoms): 56 s on 16 vCPUs (AMD EPYC).", "RPBE stresses of the perfect crystal, for its lattice, in the DFT code (2 atoms): 7 s on 16 vCPUs (AMD EPYC).", "RPBE single point, with a search for lower electronic states, in the DFT code, 3 runs (128 to 132 atoms): 21 to 28 s each on one H200.", "RPBE single point, with a search for lower electronic states, in the DFT code (128 atoms): 88 s on 16 vCPUs (AMD EPYC).", "r²SCAN single point, with a search for lower electronic states, in the DFT code, 7 runs (132 atoms): 748 to 4,399 s each on 16 vCPUs (AMD EPYC, Intel Xeon).", "PBEsol single point, with a search for lower electronic states, in the DFT code, 3 runs (132 atoms): 23 to 36 s each on one H100.", "RPBE single point, with a search for lower electronic states, in the DFT code, 3 runs (132 atoms): 24 to 40 s each on one H100."]}